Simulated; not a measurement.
{"formula": "KSbSe2", "space_group": "P-1", "property": "the band gap in LAK, TASK, mTASK or HLE17, semilocal stand-ins for a hybrid", "method": {"name": "a meta-GGA made for gaps, starting from the crystal as relaxed in r²SCAN+rVV10", "program": "VASP 6.6.1", "settings": {"functional": "HLE17"}, "run_in": "HLE17", "in_general": "Each meta-GGA is self-consistent on the ground state's structure and magnetic order, without spin–orbit coupling. Against measured gaps, our mean signed errors for s–p semiconductors and for insulators over 4.5 eV were: TASK +0.1 and −0.5 eV, mTASK +0.4 and +0.5, LAK −0.2 and −2.4, HLE17 −0.3 and −1.7, and r²SCAN −0.6 and −2.5. All were low for oxides with empty d shells, and TASK averaged −0.7 in oxides and fluorides. VASP gives the levels, and our own scripts find the band edges. Any check in GPAW calls Libxc through a wrapper of our own for LAK and HLE17, and makes some of its PAW files afresh.", "caveats": ["HLE17's authors scaled its exchange and correlation empirically, partly to match semiconductors' measured band gaps, and this crystal may have been among those used."]}, "structure": {"cell": {"a": 6.435, "b": 6.435, "c": 12.427, "alpha": 99.34, "beta": 99.13, "gamma": 103.32}, "sites": [["K", "2i", 0.063, 0.3236, 0.1538], ["K", "2i", 0.4125, 0.7244, 0.5868], ["Sb", "2i", 0.0772, 0.1989, 0.65], ["Sb", "2i", 0.4897, 0.7742, 0.087], ["Se", "2i", 0.0681, 0.216, 0.4066], ["Se", "2i", 0.1009, 0.2142, 0.8796], ["Se", "2i", 0.4757, 0.8155, 0.8628], ["Se", "2i", 0.493, 0.2524, 0.6753]], "relaxed_in": "r²SCAN+rVV10", "starting_structure": "a measured one from the Crystallography Open Database"}, "values": {"band_gap_in_HLE17_in_eV": 1.88, "excess_of_the_least_direct_gap_over_the_band_gap_in_HLE17_in_eV": 0}, "notes_on_the_results": {"notes": ["Band gap in HLE17, by VASP, on the structure that r²SCAN+rVV10 gave: 1.88 eV, direct, at the zone-boundary point k = (0, 0.5, 0). Here k is in the reciprocal axes of the conventional cell.", "Band gap in r²SCAN+rVV10 itself, by our DFT code in the ground state: 1.64 eV, indirect, from the zone-boundary point k = (0, 0.5, 0) to a point near k = (−0.49, 0.15, 0.32)."]}, "run_times": {"this_calculation": ["VASP, HLE17 ground state and band-edge search (16 atoms, 24 k-points): 15 min on 16 vCPUs (AMD EPYC)."]}}